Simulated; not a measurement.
{"formula": "PtZnSn", "space_group": "F-43m", "property": "Bader charges", "method": {"name": "r²SCAN, with Bader's analysis of the density", "program": "our DFT code", "known_error": "In our tests on over 100 crystals, our DFT code's and VASP's mean charges of an element differed by 0.01 e in the median, and by about 0.3 e at most, in perchlorates, where our DFT code's match a calculation with all the electrons."}, "notes": ["A Bader charge is not an oxidation state: in a salt it's usually smaller, and in an alloy it also counts how the atoms share the space.", "Our own script averages the atoms' charges, and gives any maximum of the density on a bond between two like atoms of a non-metal or metalloid to those atoms.", "Electrons between the atoms, as in an electride, count as an atom's unless the density has a maximum there.", "The values leave out spin–orbit coupling."], "structure": {"cell": {"a": 6.164}, "sites": [["Pt", "4a", 0, 0, 0], ["Zn", "4c", 0.25, 0.25, 0.25], ["Sn", "4d", 0.75, 0.75, 0.75]], "relaxed_in": "r²SCAN", "starting_structure": "a calculated one from the Open Quantum Materials Database"}, "values": {"mean_charges_e": {"Pt": -1.31, "Zn": 0.52, "Sn": 0.79}, "mean_basin_volumes_Å3": {"Pt": 24.4, "Zn": 14.1, "Sn": 20.1}}, "ground_state": {"method": "r²SCAN", "program": "our DFT code", "energy_above_hull_meV_per_atom": 8, "magnetic_order": "none"}, "run_times": {"this_property": ["Our DFT code, r²SCAN single point with Bader charges (3 atoms, 15×15×15 k-mesh): 9 s on 4 vCPUs (AMD EPYC)."]}}